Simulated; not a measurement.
{"formula": "Li3BO3", "space_group": "P2_1/c", "property": "relaxed structure and ground state", "method": {"name": "revPBE+D3", "program": "dft", "in_general": "The crystal is relaxed with density functional theory in a plane-wave PAW code, using revPBE+D3, with spin. That is revPBE, a GGA functional, with the D3(BJ) correction for dispersion forces. DFT starts from a learned potential's guess (PET-MAD or PET-OMat) where that lies near the starting structure, and from the starting structure too where the guess goes far. A few collinear magnetic orders are tried wherever a moment survives, and the relaxation keeps the starting symmetry unless such an order lowers it. All this is at 0 K, for perfectly ordered crystals, without zero-point energy, spin–orbit coupling or a Hubbard U."}, "structure": {"cell": {"a": 3.185, "b": 9.109, "c": 8.238, "beta": 100.47}, "sites": [["Li", "4e", 0.0037, 0.235, 0.4811], ["Li", "4e", 0.2226, 0.0226, 0.8869], ["Li", "4e", 0.4108, 0.5728, 0.8677], ["B", "4e", 0.3018, 0.1864, 0.2456], ["O", "4e", 0.1288, 0.1726, 0.7226], ["O", "4e", 0.2755, 0.0943, 0.1098], ["O", "4e", 0.4746, 0.1364, 0.4015]], "relaxed_in": "revPBE+D3", "starting_structure": "a measured one from the Crystallography Open Database", "before_relaxation": {"space_group": "P2_1/c", "cell": {"a": 3.265, "b": 9.18, "c": 8.316, "beta": 101.05}, "sites": [["Li", "4e", 0.0066, 0.233, 0.4825], ["Li", "4e", 0.229, 0.0229, 0.887], ["Li", "4e", 0.4068, 0.5712, 0.8669], ["B", "4e", 0.302, 0.1859, 0.246], ["O", "4e", 0.1388, 0.1751, 0.7218], ["O", "4e", 0.2755, 0.0936, 0.1138], ["O", "4e", 0.4744, 0.1388, 0.4004]]}}, "values": {"volume_Å3_per_atom": 8.39, "density_g_per_cm3": 2.25, "formation_energy_eV_per_atom": -2.297, "band_gap_eV": 5.82, "least_direct_gap_eV": 5.82, "magnetic_order": "none"}, "measured": ["Measured at an unlisted temperature: a = 3.265 Å, b = 9.180 Å, c = 8.316 Å and β = 101.05° (Stewner, Acta Crystallographica B 27, 904, 1971; COD 2106065). The relaxed volume is 3.9% smaller. In the measured cell, the relaxed fractional coordinates put every atom within 0.05 Å of its measured place."], "notes_on_the_results": {"notes": ["Relaxed Li₃BO₃: space group P2_1/c, 28 atoms in the primitive cell, 8.39 Å³ per atom, 2.25 g/cm³", "Neighbours: Li1 has 5 O (4 at 1.92 to 2.04 and 1 at 2.39 Å). Li2 has 4 O (2 at 1.91, 1 at 1.92 and 1 at 1.93 Å) [LiO₄ tetrahedron, angles 96 to 116°]. Li3 has 4 O at 1.93 to 1.98 Å [LiO₄, with angles of 99 to 125°; 1 more O at 2.59 Å]. B has 3 O (1 at 1.38, 1 at 1.39 and 1 at 1.40 Å). O1 has 1 B at 1.40 Å and 5 Li (4 at 1.91 to 2.04 and 1 at 2.39 Å). O2 and O3 have 1 B at 1.38 to 1.39 Å and 4 Li at 1.91 to 1.99 Å. The shortest Li–B distance is 2.33 Å and Li–Li 2.36 Å.", "Formation energy: −2.297 eV per atom, from bcc Li (space group Im-3m), α-rhombohedral B (space group R-3m) and O₂ molecules.", "Magnetism: no moments survive from a start with parallel spins.", "Band gap (revPBE+D3): 5.82 eV, direct, at Γ. The valence bands are as high at a point near k = (0.07, 0, 0.02), to within 0.01 eV. Here k is in the reciprocal axes of the conventional cell."]}, "run_times": {"this_calculation": ["The learned potential PET-MAD, first guess at the structure, which DFT may not use (28 atoms): 15 s on 4 vCPUs (Intel Xeon).", "revPBE+D3 single point (28 atoms, 48 k-points, spin-polarised): 22 s on 4 vCPUs (Intel Xeon).", "revPBE+D3 single point (28 atoms, 180 k-points): 13 s on 16 vCPUs (Intel Xeon).", "revPBE+D3 relaxation (28 atoms, 48 k-points, 6 steps): 4 s on 16 vCPUs (AMD EPYC).", "revPBE+D3 single point with band energies (28 atoms, 48 k-points, bands at 106 k-points): 6 s on 16 vCPUs (AMD EPYC).", "revPBE+D3 single point with band energies (28 atoms, 48 k-points, bands at 15 k-points): 17 s on 4 vCPUs (Intel Xeon).", "s-dftd3, D3 dispersion energies at several volumes (28 atoms): 1 s on 4 vCPUs (Intel Xeon).", "Together these used 9.8 vCPU-minutes."]}}